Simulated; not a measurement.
{"fragment": "Hhfac", "formula": "C5H2O2F6", "abbreviations": {"Hhfac": "hexafluoroacetylacetone (enol), C5H2O2F6"}, "face": "Ru(0001)", "about": "Part of a network of reactions for the thermal atomic layer deposition of Ru on itself. The slab was cut from the crystal at rev-vdW-DF2's lattice (a = 2.711, c = 4.276 Å), and is 6.4 Å thick, with its lowest 50% of atoms held. In rev-vdW-DF2's tests of this slab with Cl, CO and an adatom, a finer k-mesh than the energies' moved an energy of adsorption by up to 0.01 eV (0.5%), a wider cell (where the site was the same) by 0.01 eV (0.6%), and more held layers by 0.07 eV (3.3%), where the percentages are of those energies' mean size.", "method": "Plane-wave PAW DFT. rev-vdW-DF2 made the structures and vibrations, from starts that learned potentials proposed, and r²SCAN+rVV10, optB88-vdW and RPBE are single points on those structures. optB88-vdW is close kin to rev-vdW-DF2, so their agreement shows little, and RPBE has no dispersion, so it binds large fragments too weakly. A star marks what is adsorbed. Each fragment is alone in its cell on a clean face, where a film that grows is crowded and rough. Energies are electronic, with no zero-point energy unless they say so. The slab is Ru100, with its lowest 50 atoms held, in a cell of 1.59 nm² by 25 Å, with a dipole correction. Its k-mesh is 2×2 shifted for structures and 3×3 shifted for energies, which are extrapolated from a Gaussian smearing of 0.2 eV. Each energy had a search for lower electronic states. rev-vdW-DF2's also tested for a magnet, and the other methods have spin only where it found one. Free molecules and solids were relaxed in rev-vdW-DF2 too, in cells and meshes of their own, and each method has one cutoff for them and the slab. Atoms count as bonded within 1.22 times the sum of their covalent radii plus 0.1 Å, and hollows of different stacking aren't told apart. Wavenumbers are with the slab held still, so by the reduced mass the stretch of a bond to one of its atoms is too low, by up to about half where that atom is much the lighter.", "search": "The learned potential PET-MAD relaxed 112 starts, which were made by docking it at random sites. It then tried 96 changes to the lowest. Another learned potential relaxed 144 more starts. DFT relaxed 4 of the proposed structures.", "known_errors": ["Against 9 binding energies of H, O and small molecules on Ru, Rh and Ir, derived from measurements, the mean absolute error was 0.33 eV (29% of the mean size) in rev-vdW-DF2, 0.49 (43%) in r²SCAN+rVV10, 0.33 (29%) in optB88-vdW and 0.29 (25%) in RPBE. In rev-vdW-DF2, all of them were too strong. RPBE's error is mostly that of NH₃ and two alkanes, which it binds too weakly or not at all. In rev-vdW-DF2, 7 differences between them of over 0.2 eV (0.61 on average) were 25% off, and 100% had the right sign. So rev-vdW-DF2 missed our pass mark (0.2 eV and 25%, with differences under 50% off and 85% right in sign). Trends between faces are barely tested. No measured case had a halogen, a precursor or a large ligand, or was on Mo or a compound.", "A random 75 early fragments were searched again, about three times as hard and from another seed. In rev-vdW-DF2 that found a state over 0.1 eV lower (3% of a mean formation energy) in 6 of them, by at most 0.8 eV. The larger ones among them had had about 50 to 65 starts on PET-MAD, where later ones have 112."], "first_starts_that_became_something_else_on_PET-MAD": {"CF3C(O)CHC(CF2)OH* + F*": 1, "CF2C(O)CHC(CF3)OH* + F*": 1}, "adsorption_energy_eV": {"reaction": "Hhfac(g) → Hhfac*", "rev-vdW-DF2": -2.27, "r²SCAN+rVV10": -2.85, "optB88-vdW": -2.29, "RPBE": -0.12, "range": "2.73 eV, 145% of their mean size (0.58 eV without RPBE)", "signs": "agree"}, "formation_energy_eV": {"reaction": "2 H2O(g) + 5 CH4(g) + 6 HF(g) → Hhfac* + 14 H2(g)", "rev-vdW-DF2": 7.48, "r²SCAN+rVV10": 7.71, "optB88-vdW": 7.25, "RPBE": 11.21, "range": "3.96 eV, 47% of their mean size (0.46 eV without RPBE)", "signs": "agree"}, "desorption": {"about": "Whole, by detailed balance with an ideal gas, assuming that every collision sticks with no barrier, on 15 sites a nm². It may react sooner. The adsorbate's atoms vibrate harmonically on a rigid slab, with imaginary modes and those under 50 cm⁻¹ raised to that, which understates the entropy of what is loosely bound.", "°C": [200, 300, 400], "rev-vdW-DF2_zero_point_change_on_adsorbing_eV": -0.04, "free_energy_of_adsorption_at_10_Pa_eV": {"rev-vdW-DF2": [-0.79, -0.48, -0.17], "r²SCAN+rVV10": [-1.37, -1.06, -0.75], "optB88-vdW": [-0.81, -0.5, -0.19]}, "log10_rate_constant_per_s": {"rev-vdW-DF2": [-4.7, -0.5, 2.4], "r²SCAN+rVV10": [-10.9, -5.6, -2.0], "optB88-vdW": [-4.9, -0.7, 2.2], "range": [6.2, 5.1, 4.4]}, "unbound_at_this_structure_or_too_weakly_bound_for_a_rate_in": ["RPBE"]}, "in_rev-vdW-DF2": {"bonded": "O to 1 Ru (×2); C to 1 Ru (×3)", "bonds_to_the_slab_Å": {"O1–Ru(s)": [2.05], "C2–Ru(s)": [2.2], "C3–Ru(s)": [2.24], "C5–Ru(s)": [2.13], "O6–Ru(s)": [2.32]}, "own_bonds_Å": {"O1–C2": 1.4, "C2–C3": 1.48, "C3–C5": 1.45, "C5–O6": 1.43, "C5–C8": 1.51, "C8–F9": 1.35, "C8–F10": 1.38, "C8–F11": 1.36, "C2–C12": 1.53, "C12–F13": 1.36, "C12–F14": 1.36, "C12–F15": 1.36}, "bader_charge_e": -1.03, "bader_charges_e": {"O1": -1.01, "C2": 0.42, "C3": -0.12, "C5": 0.36, "O6": -1.04, "C8": 1.72, "F9": -0.61, "F10": -0.63, "F11": -0.64, "C12": 1.73, "F13": -0.64, "F14": -0.61, "F15": -0.64}, "work_function_eV": {"clean": 5.29, "with_it": 5.43}, "d_band_centre_of_the_bonded_atoms_when_clean_eV": -1.46, "largest_move_of_a_slab_atom_Å": 0.12, "wavenumbers_cm-1": "48 56 58 63 73 82 104 147 197 213 216 271 305 320 332 378 398 429 470 494 509 547 560 598 650 680 731 743 780 877 896 944 964 1027 1054 1078 1097 1135 1173 1194 1209 1336 1418 2771 3046", "poses_and_their_eV_above_it_on_the_structures_mesh": [["O to 1 Ru (×2); C to 1 Ru (×3)", 0.0], ["O to 2 Ru; C to 1 Ru (×3); O to 1 Ru", 0.02], ["O to 1 Ru (×2); C to 1 Ru (×2); C to 2 Ru", 0.21], ["O to 1 Ru (×2); C to 1 Ru (×3)", 0.32]], "structure_Å": "O1 0.00 0.00 1.98; C2 -0.34 -1.35 2.05; C3 0.84 -2.24 2.12; H4 0.68 -3.23 2.55; C5 2.20 -1.75 2.13; O6 2.50 -0.36 2.23; H7 1.57 0.06 2.31; C8 3.20 -2.50 2.98; F9 3.10 -2.16 4.28; F10 4.49 -2.22 2.60; F11 3.04 -3.85 2.90; C12 -1.36 -1.57 3.16; F13 -1.73 -2.87 3.26; F14 -0.84 -1.22 4.37; F15 -2.48 -0.83 2.98; Ru(s) 0.32 0.25 -0.03; Ru(s) -0.96 -2.09 0.07; Ru(s) 1.79 -2.22 0.09; Ru(s) 3.09 0.19 0.05"}, "run_times": ["a search for a fragment's poses with the learned potential PET-MAD (115 atoms): 1,363 s on 16 vCPUs (Intel Xeon).", "relaxations with a learned potential, and not DFT (115 atoms): 34 s on one shared H100.", "rev-vdW-DF2 relaxation of a slab, 5 runs (100 to 115 atoms): 82 to 711 s each on 16 vCPUs (AMD EPYC, Intel Xeon).", "rev-vdW-DF2 single point on a slab, with a search for lower electronic states, 3 runs (100 to 115 atoms): 47 to 887 s each on 16 vCPUs (AMD EPYC).", "r²SCAN+rVV10 single point on a slab, with a search for lower electronic states, 2 runs (100 to 115 atoms): 266 to 1,060 s each on 16 vCPUs (AMD EPYC, Intel Xeon).", "optB88-vdW single point on a slab, with a search for lower electronic states, 2 runs (100 to 115 atoms): 78 to 174 s each on 16 vCPUs (AMD EPYC).", "RPBE single point on a slab, with a search for lower electronic states, 2 runs (100 to 115 atoms): 54 to 104 s each on 16 vCPUs (AMD EPYC).", "a run of the DFT code that needed more memory (115 atoms): 800 s on 16 vCPUs (AMD EPYC).", "rev-vdW-DF2 single point on a slab, with a search for lower electronic states (115 atoms): 417 s on 32 vCPUs (AMD EPYC).", "rev-vdW-DF2 force constants of an adsorbate by finite differences in the DFT code, 3 runs (115 atoms): 1,158 to 2,364 s each on 16 vCPUs (AMD EPYC, Intel Xeon)."]}